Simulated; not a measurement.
{"formula": "La4SnPS2", "space_group": "P2/m", "property": "electric field gradients and quadrupole couplings", "method": {"name": "r²SCAN+rVV10", "program": "dft", "known_error": "In our tests on 74 crystals, 83 quadrupole couplings of various elements lay typically 10% from the measured ones, and within 25% four times in five, though small ones can be far off."}, "notes": ["The gradients are for atoms at rest. Vzz is the tensor's principal value of largest size. A coupling is the size of eQVzz/h, for the isotope's tabulated quadrupole moment Q (Stone, IAEA, INDC(NDS)-0833, 2021). A site's number counts its element's sites in the structure's order.", "Spin–orbit coupling is left out, which can move the gradients at and beside Sn. In our tests it moved some heavy elements' by next to nothing, and Bi's in Bi₂Se₃ by over half."], "caution": "Some of these results are doubtful; see the notes after them.", "values": {"sites": {"La1": {"Vzz_1e21_V_per_m2": -2.51, "asymmetry": 0.5, "Vzz_axis": "along its bonds to S and Sn", "isotope": "139La", "quadrupole_coupling_size_MHz": 12.5, "highest_NQR_line_MHz": 2.61}, "La2": {"Vzz_1e21_V_per_m2": 3.06, "asymmetry": 0.81, "Vzz_axis": "at 80° to its shortest bond (to S)", "isotope": "139La", "quadrupole_coupling_size_MHz": 15.3, "highest_NQR_line_MHz": 3.04}, "Sn": {"Vzz_1e21_V_per_m2": 1.48, "asymmetry": 0.76}, "P": {"Vzz_1e21_V_per_m2": 0.82, "asymmetry": 0.29}, "S1": {"Vzz_1e21_V_per_m2": -1.56, "asymmetry": 0.45, "isotope": "33S", "quadrupole_coupling_size_MHz": 2.62, "highest_NQR_line_MHz": 1.35}, "S2": {"Vzz_1e21_V_per_m2": -1.28, "asymmetry": 0.08, "isotope": "33S", "quadrupole_coupling_size_MHz": 2.15, "highest_NQR_line_MHz": 1.08}}}, "structure": {"cell": {"a": 7.434, "b": 4.329, "c": 7.517, "beta": 109.74}, "sites": [["La", "2m", 0.2502, 0, 0.7411], ["La", "2n", 0.2593, 0.5, 0.2625], ["Sn", "1a", 0, 0, 0], ["P", "1f", 0, 0.5, 0.5], ["S", "1e", 0.5, 0.5, 0], ["S", "1g", 0.5, 0, 0.5]], "relaxed_in": "r²SCAN+rVV10", "starting_structure": "a calculated one from the Alexandria database"}, "ground_state": {"method": "r²SCAN+rVV10", "program": "dft", "energy_above_hull_meV_per_atom": 75, "magnetic_order": "none"}, "notes_on_the_results": {"notes": ["At Sn, P, S1 and S2, a coarser mesh of k-points may change the gradient by up to a quarter, or by 0.04 × 10²¹ V/m² where it is small.", "Where the asymmetry is near 1, Vzz's sign and axis say little."]}, "run_times": {"this_property": ["r²SCAN+rVV10 single point with electric field gradients, 2 runs (8 atoms): 20 s (864 k-points) and 51 s (1,760 k-points) on 16 vCPUs (Intel Xeon)."]}}